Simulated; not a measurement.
{"formula": "K4(H3AsO4)(HSO4)2(SO4)", "space_group": "P-1", "property": "electric field gradients and quadrupole couplings", "method": {"name": "r²SCAN", "program": "dft", "known_error": "In our tests on 74 crystals, 83 quadrupole couplings of various elements lay typically 10% from the measured ones, and within 25% four times in five, though small ones can be far off."}, "notes": ["The gradients are for atoms at rest. Vzz is the tensor's principal value of largest size. A coupling is the size of eQVzz/h, for the isotope's tabulated quadrupole moment Q (Stone, IAEA, INDC(NDS)-0833, 2021). A site's number counts its element's sites in the structure's order.", "Our tests had no ²H. Where water or a CH₃, NH₃ or NH₄ group turns, a measured coupling is an average, and can be far smaller.", "The remaining notes are on the crystal's structure and ground state.", "The gap in r²SCAN is typically 20 to 30% too narrow, by our tests."], "caution": "Some of these results are doubtful; see the notes after them.", "structure": {"cell": {"a": 8.896, "b": 10.113, "c": 10.69, "alpha": 72.57, "beta": 66.31, "gamma": 65.29}, "sites": [["K", "2i", 0.2167, 0.0456, 0.0063], ["K", "2i", 0.2323, 0.5726, 0.0951], ["K", "2i", 0.2441, 0.924, 0.3988], ["K", "2i", 0.2678, 0.479, 0.509], ["H", "2i", 0.1869, 0.4101, 0.8512], ["H", "2i", 0.2192, 0.7746, 0.8638], ["H", "2i", 0.2581, 0.2617, 0.2557], ["H", "2i", 0.3233, 0.1164, 0.6453], ["H", "2i", 0.3292, 0.7411, 0.6289], ["As", "2i", 0.4728, 0.8181, 0.7192], ["S", "2i", 0.0333, 0.6968, 0.7699], ["S", "2i", 0.0441, 0.1808, 0.6888], ["S", "2i", 0.4664, 0.3251, 0.8151], ["O", "2i", 0.0111, 0.1433, 0.8386], ["O", "2i", 0.0342, 0.5444, 0.7949], ["O", "2i", 0.06, 0.0606, 0.6304], ["O", "2i", 0.0726, 0.7205, 0.8821], ["O", "2i", 0.0778, 0.6772, 0.3507], ["O", "2i", 0.1412, 0.1969, 0.2343], ["O", "2i", 0.1677, 0.7202, 0.6351], ["O", "2i", 0.2253, 0.2071, 0.6211], ["O", "2i", 0.2739, 0.3194, 0.8851], ["O", "2i", 0.3129, 0.7988, 0.8739], ["O", "2i", 0.3325, 0.3092, 0.2654], ["O", "2i", 0.4282, 0.8241, 0.1412], ["O", "2i", 0.4442, 0.7591, 0.5992], ["O", "2i", 0.4771, 0.9863, 0.6819], ["O", "2i", 0.4721, 0.4381, 0.8698], ["O", "2i", 0.4992, 0.3606, 0.6655]], "relaxed_in": "r²SCAN", "starting_structure": "a calculated one from the Materials Project"}, "values": {"sites": {"K1": {"Vzz_1e21_V_per_m2": 1.88, "asymmetry": 0.85, "isotope": "39K", "quadrupole_coupling_size_MHz": 2.74, "highest_NQR_line_MHz": 1.53}, "K2": {"Vzz_1e21_V_per_m2": 0.55, "asymmetry": 0.72, "isotope": "39K", "quadrupole_coupling_size_MHz": 0.809, "highest_NQR_line_MHz": 0.438}, "K3": {"Vzz_1e21_V_per_m2": -0.62, "asymmetry": 0.6, "isotope": "39K", "quadrupole_coupling_size_MHz": 0.905, "highest_NQR_line_MHz": 0.479}, "K4": {"Vzz_1e21_V_per_m2": -1.88, "asymmetry": 0.34, "isotope": "39K", "quadrupole_coupling_size_MHz": 2.74, "highest_NQR_line_MHz": 1.39}, "H1": {"Vzz_1e21_V_per_m2": 2.68, "asymmetry": 0.16, "isotope": "2H", "quadrupole_coupling_size_MHz": 0.185, "highest_NQR_line_MHz": 0.146}, "H2": {"Vzz_1e21_V_per_m2": 2.35, "asymmetry": 0.2, "isotope": "2H", "quadrupole_coupling_size_MHz": 0.162, "highest_NQR_line_MHz": 0.13}, "H3": {"Vzz_1e21_V_per_m2": 2.31, "asymmetry": 0.19, "isotope": "2H", "quadrupole_coupling_size_MHz": 0.159, "highest_NQR_line_MHz": 0.127}, "H4": {"Vzz_1e21_V_per_m2": 2.19, "asymmetry": 0.2, "isotope": "2H", "quadrupole_coupling_size_MHz": 0.151, "highest_NQR_line_MHz": 0.121}, "H5": {"Vzz_1e21_V_per_m2": 2.18, "asymmetry": 0.18, "isotope": "2H", "quadrupole_coupling_size_MHz": 0.15, "highest_NQR_line_MHz": 0.12}, "As": {"Vzz_1e21_V_per_m2": -9.37, "asymmetry": 0.52, "Vzz_axis": "towards a neighbouring O", "isotope": "75As", "quadrupole_coupling_size_MHz": 70.4, "highest_NQR_line_MHz": 36.8}, "S1": {"Vzz_1e21_V_per_m2": 0.6, "asymmetry": 0.22, "isotope": "33S", "quadrupole_coupling_size_MHz": 1.01, "highest_NQR_line_MHz": 0.511}, "S2": {"Vzz_1e21_V_per_m2": 5.47, "asymmetry": 0.07, "isotope": "33S", "quadrupole_coupling_size_MHz": 9.18, "highest_NQR_line_MHz": 4.59}, "S3": {"Vzz_1e21_V_per_m2": 5.77, "asymmetry": 0.06, "isotope": "33S", "quadrupole_coupling_size_MHz": 9.68, "highest_NQR_line_MHz": 4.84}, "O1": {"Vzz_1e21_V_per_m2": 13.1, "asymmetry": 0.14, "isotope": "17O", "quadrupole_coupling_size_MHz": 8.09, "highest_NQR_line_MHz": 2.42}, "O2": {"Vzz_1e21_V_per_m2": 13.4, "asymmetry": 0.15, "isotope": "17O", "quadrupole_coupling_size_MHz": 8.29, "highest_NQR_line_MHz": 2.47}, "O3": {"Vzz_1e21_V_per_m2": 12.9, "asymmetry": 0.16, "isotope": "17O", "quadrupole_coupling_size_MHz": 7.96, "highest_NQR_line_MHz": 2.37}, "O4": {"Vzz_1e21_V_per_m2": 13.7, "asymmetry": 0.12, "isotope": "17O", "quadrupole_coupling_size_MHz": 8.47, "highest_NQR_line_MHz": 2.54}, "O5": {"Vzz_1e21_V_per_m2": 13.0, "asymmetry": 0.12, "isotope": "17O", "quadrupole_coupling_size_MHz": 8.02, "highest_NQR_line_MHz": 2.4}, "O6": {"Vzz_1e21_V_per_m2": 13.6, "asymmetry": 0.19, "isotope": "17O", "quadrupole_coupling_size_MHz": 8.41, "highest_NQR_line_MHz": 2.5}, "O7": {"Vzz_1e21_V_per_m2": 13.6, "asymmetry": 0.22, "isotope": "17O", "quadrupole_coupling_size_MHz": 8.41, "highest_NQR_line_MHz": 2.5}, "O8": {"Vzz_1e21_V_per_m2": 14.4, "asymmetry": 0.88, "isotope": "17O", "quadrupole_coupling_size_MHz": 8.89, "highest_NQR_line_MHz": 2.4}, "O9": {"Vzz_1e21_V_per_m2": 14.6, "asymmetry": 0.92, "isotope": "17O", "quadrupole_coupling_size_MHz": 9.05, "highest_NQR_line_MHz": 2.42}, "O10": {"Vzz_1e21_V_per_m2": 12.7, "asymmetry": 0.98, "isotope": "17O", "quadrupole_coupling_size_MHz": 7.87, "highest_NQR_line_MHz": 2.09}, "O11": {"Vzz_1e21_V_per_m2": 12.7, "asymmetry": 0.89, "isotope": "17O", "quadrupole_coupling_size_MHz": 7.89, "highest_NQR_line_MHz": 2.13}, "O12": {"Vzz_1e21_V_per_m2": 13.1, "asymmetry": 0.14, "isotope": "17O", "quadrupole_coupling_size_MHz": 8.1, "highest_NQR_line_MHz": 2.42}, "O13": {"Vzz_1e21_V_per_m2": 13.2, "asymmetry": 0.83, "isotope": "17O", "quadrupole_coupling_size_MHz": 8.17, "highest_NQR_line_MHz": 2.22}, "O14": {"Vzz_1e21_V_per_m2": 14.0, "asymmetry": 0.17, "isotope": "17O", "quadrupole_coupling_size_MHz": 8.69, "highest_NQR_line_MHz": 2.59}, "O15": {"Vzz_1e21_V_per_m2": 13.0, "asymmetry": 0.14, "isotope": "17O", "quadrupole_coupling_size_MHz": 8.02, "highest_NQR_line_MHz": 2.4}, "O16": {"Vzz_1e21_V_per_m2": 13.1, "asymmetry": 0.17, "isotope": "17O", "quadrupole_coupling_size_MHz": 8.1, "highest_NQR_line_MHz": 2.42}}}, "ground_state": {"method": "r²SCAN", "program": "dft", "energy_above_hull_meV_per_atom": 0, "magnetic_order": "none"}, "notes_on_the_results": {"notes": ["By Löwdin's projections, As's p orbital along the axis of Vzz holds 0.64 electrons, and the two across it 0.65 each on average. These counts move charge from anions to cations, so they compare only between sites with like neighbours, and to about 0.03 electron. In our tests an imbalance of under 0.2 electron followed the gradient poorly.", "Where the asymmetry is near 1, Vzz's sign and axis say little."]}, "run_times": {"this_property": ["r²SCAN single point with electric field gradients (58 atoms, 60 k-points): 43 s on 16 vCPUs (AMD EPYC).", "r²SCAN single point (58 atoms, 60 k-points): 57 s on 16 vCPUs (AMD EPYC).", "Together these used 27 vCPU-minutes."]}}